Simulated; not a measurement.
{"formula": "GeSi", "space_group": "P6_3mc", "property": "spin–orbit splittings at the band edges", "method": {"name": "r²SCAN with spin–orbit coupling", "program": "dft", "known_error": "In our tests on 11 semiconductors with no atom heavier than tellurium, r²SCAN's split-off energies were typically 5% under the measured ones (in Carrier and Wei, arXiv:cond-mat/0403409), while its gaps are usually too narrow, and its spin splittings have had only one test against measurement (Sakano et al., arXiv:1205.3005)."}, "notes": ["The bands, and so the gap, were made self-consistent with spin–orbit coupling, with no atom moved."], "caution": "Some of these results are doubtful; see the notes after them.", "values": {"r²SCAN_gap_without_the_coupling_eV": 0.66, "r²SCAN_gap_with_the_coupling_eV": 0.6, "valence_top_at": "Γ", "conduction_bottom_at": "M", "valence_spin_splitting_meV": 0, "valence_spin_splitting_coefficient_α_eV_Å": "under 0.05", "conduction_spin_splitting_meV": 0, "conduction_spin_splitting_coefficient_α_eV_Å": 0.08}, "measured": ["Measured on Si0.5Ge0.5 (alloy, amorphous): optical gap 1.43 eV (film, hydrogenated a-Si,Ge:H, about 50 at.% Ge, magnetron sputtered, Tauc plot).", "Measured on Si0.5Ge0.5 (alloy, amorphous): optical gap 1.45 eV (film, hydrogenated a-Si,Ge:H, about 50 at.% Ge, glow discharge, Tauc plot)."], "structure": {"cell": {"a": 3.905, "c": 6.454}, "sites": [["Ge", "2b", "1/3", "2/3", 0], ["Si", "2b", "1/3", "2/3", 0.374]], "relaxed_in": "r²SCAN", "starting_structure": "a calculated one from the Materials Project"}, "ground_state": {"method": "r²SCAN", "program": "dft", "energy_above_hull_meV_per_atom": 28, "magnetic_order": "none"}, "notes_on_the_results": {"notes": ["Without the coupling, the valence edge at Γ has three levels within 332 meV. With it, the second pair of levels there lies 100 meV lower than the first, and the third 419 meV lower. The closest fit to one threefold level has a split-off energy of 184 meV. That doesn't count as a value, since levels so far apart may be unrelated, and fit by chance.", "Without the coupling, the conduction edge isn't a threefold level that lies clear of the other bands, so it gets no split-off energy.", "Spins at the valence edge: the band's two branches lie within 1 meV of each other. Near Γ they have no splitting that is linear in k, or one with a coefficient under 0.05 eV Å.", "Spins at the conduction edge: the band's two branches lie within 1 meV of each other. Near M they part by 2αk, with a linear coefficient α of 0.08 eV Å along [0 1 0] and next to nothing across it. The spins keep mostly to one axis, along [2 1 0]. Their component along it makes up 96% of their squared length, with each direction of k weighted by its splitting squared. The points that are equivalent to it, or nearly, have other axes, and over them all the share is 50%. Rashba's pattern makes up 70% of the spins' squared length, with the same weights.", "The remaining notes are on the crystal's structure and ground state.", "Another structure of this formula, one from the Materials Project in space group P2_1, lies 19 meV per atom below the crystal.", "At its size, the gap in r²SCAN is typically 20 to 40% too narrow, by our tests, and can be under half the real one."]}, "run_times": {"this_property": ["r²SCAN+SOC single point with band energies (4 atoms, 245 k-points, with a search for the band edges over many further k-points): 6 s on 16 vCPUs (AMD EPYC)."]}}